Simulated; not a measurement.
{"material": "amorphous Si₀.₆Al₀.₄O₁.₈ on InAs", "family": "amorphous insulators on silicon, germanium and other cubic channels", "design": {"channel": "InAs", "host": "Si", "guest": "Al", "share": 0.4, "nitrogen": 0}, "what": "one cell of amorphous Si₀.₆Al₀.₄O₁.₈", "formula": "Al16O72Si24", "method": "Quenched from the melt with the learned potential PET-MAD, which also gave the vibrations, and relaxed with its cell in r²SCAN (our DFT code). The gap with vibrations is from one snapshot, so its difference from the gap at rest is noisy. A gap is at Γ. It passes over one filled level for every 20 anions, and up to as many empty ones that are spread over fewer than ten atoms. The optical permittivity is from r²SCAN in VASP.", "check_against_measurements": {"summary": "This method failed its check, against internal photoemission from one group on 12 channels and photoemission from seven groups on silicon. Between channels, a change in the insulator's conduction edge over the channel's valence edge was 0.68 eV off (root mean square), where 0.5 was allowed and predicting no change gives 0.70. A change of insulator was 0.69 eV off for electrons, against 0.64, and 0.87 for holes, against 0.92. Without silica, both were about twice as far off as predicting no change. Against internal photoemission, the conduction edges of insulators other than silica lay 0.5 eV too low on silicon, on average, and 0.5 eV too high on germanium. Barriers for holes were 0.7 eV too high on average, and Al₂O₃'s and HfO₂'s on silicon 0.9 to 2.3 eV too high. Nine of the alloy channels weren't compared, SiGe among them. The channel's gap, which the barrier for electrons subtracts, is unchecked, as are the density, the permittivity and the bonds.", "properties": {}}, "caveats": ["By our own rule, a cell is partly crystallised if its cations' strongest Bragg peak is over half a perfect crystal's. Glassy ones have 0.15 to 0.4 of it, and some lie between.", "The hybrid's gaps of these glasses can miss those of real films by about 2 eV either way. Silica's is 9.9 eV against a measured 8.9 (Afanas'ev and Stesmans, 2000)."], "quench_ps": 13.8, "partly_crystallised": false, "density_g_cm3": 2.305, "optical_permittivity_zz": 2.22, "gap_ev": {"r2scan": 4.303, "hse06": 5.413, "dielectric_dependent_pbe0": 8.225, "dielectric_dependent_pbe0_with_vibrations": 8.105}, "cations": {"Al": {"anions_around": 4.062, "median_bond_angstrom": 1.756}, "Si": {"anions_around": 4.0, "median_bond_angstrom": 1.62}}, "largest_force_left_ev_angstrom": 0.025, "structure_from_learned_potential": {"lattice_angstrom": [[11.758, 0.0, 0.0], [0.0, 11.758, 0.0], [0.0, 0.0, 11.758]], "sites_fractional": [["O", 0.7604, 0.2823, 0.3193], ["Al", 0.2927, 0.5798, 0.9938], ["Al", 0.6971, 0.7495, 0.0167], ["Al", 0.066, 0.4855, 0.0468], ["Si", 0.5558, 0.9227, 0.011], ["O", 0.2011, 0.1623, 0.132], ["O", 0.3192, 0.1589, 0.3468], ["O", 0.5846, 0.0439, 0.9655], ["Si", 0.8278, 0.8047, 0.6665], ["O", 0.2144, 0.5858, 0.3357], ["O", 0.2732, 0.8604, 0.6325], ["Si", 0.1526, 0.3599, 0.6772], ["Al", 0.519, 0.5849, 0.1406], ["O", 0.2047, 0.5291, 0.0977], ["O", 0.3988, 0.0618, 0.1428], ["O", 0.3162, 0.8759, 0.2389], ["O", 0.5315, 0.8441, 0.3027], ["O", 0.4328, 0.6329, 0.9952], ["O", 0.839, 0.4833, 0.3436], ["Al", 0.6639, 0.1619, 0.0077], ["Si", 0.4041, 0.856, 0.3457], ["Si", 0.5914, 0.6853, 0.6752], ["Al", 0.9807, 0.7514, 0.4527], ["Al", 0.6469, 0.8092, 0.2296], ["O", 0.8297, 0.9393, 0.6254], ["O", 0.197, 0.0086, 0.4739], ["Si", 0.932, 0.2313, 0.59], ["O", 0.2162, 0.9343, 0.051], ["O", 0.4039, 0.2984, 0.1427], ["Al", 0.7227, 0.1664, 0.2452], ["O", 0.0551, 0.9269, 0.6255], ["Si", 0.3956, 0.846, 0.6964], ["O", 0.7373, 0.21, 0.8824], ["O", 0.7021, 0.7664, 0.6974], ["O", 0.7944, 0.1194, 0.107], ["O", 0.7507, 0.6243, 0.9544], ["Si", 0.8704, 0.6428, 0.0166], ["O", 0.9533, 0.1101, 0.5217], ["Si", 0.9275, 0.0818, 0.1317], ["O", 0.2199, 0.5715, 0.8735], ["Si", 0.3356, 0.9447, 0.1224], ["O", 0.0706, 0.8988, 0.8817], ["Si", 0.8354, 0.9443, 0.3206], ["Si", 0.5293, 0.3206, 0.0972], ["O", 0.8587, 0.7915, 0.0076], ["O", 0.3614, 0.1322, 0.5681], ["O", 0.8486, 0.1886, 0.6922], ["O", 0.5325, 0.1948, 0.749], ["Si", 0.7886, 0.3737, 0.415], ["Si", 0.1111, 0.2594, 0.1525], ["O", 0.9083, 0.8098, 0.7828], ["O", 0.1292, 0.7081, 0.7262], ["O", 0.4035, 0.9633, 0.4311], ["O", 0.1882, 0.3141, 0.8022], ["O", 0.6148, 0.2157, 0.1491], ["Si", 0.8543, 0.1562, 0.8269], ["O", 0.251, 0.3651, 0.5849], ["O", 0.3973, 0.5223, 0.443], ["O", 0.6744, 0.3942, 0.7279], ["O", 0.3773, 0.7809, 0.8223], ["O", 0.0506, 0.2747, 0.6375], ["O", 0.6809, 0.4017, 0.4943], ["O", 0.8476, 0.0216, 0.8585], ["O", 0.9878, 0.1983, 0.1707], ["O", 0.6253, 0.6882, 0.1405], ["O", 0.8491, 0.6188, 0.152], ["O", 0.3603, 0.7424, 0.4076], ["Al", 0.1653, 0.4885, 0.2456], ["Si", 0.1765, 0.8915, 0.5403], ["Si", 0.3216, 0.0745, 0.4518], ["O", 0.3084, 0.5779, 0.6655], ["O", 0.1025, 0.4889, 0.6995], ["O", 0.9824, 0.5803, 0.9729], ["O", 0.8991, 0.7327, 0.5756], ["O", 0.9289, 0.9854, 0.2285], ["O", 0.5471, 0.6345, 0.7979], ["Al", 0.0561, 0.8257, 0.7497], ["Si", 0.478, 0.7124, 0.8846], ["Si", 0.9384, 0.9807, 0.5539], ["Si", 0.1251, 0.9961, 0.9712], ["O", 0.0188, 0.5006, 0.1964], ["O", 0.0927, 0.3354, 0.0291], ["O", 0.629, 0.5816, 0.5985], ["O", 0.9939, 0.011, 0.0299], ["O", 0.5816, 0.8038, 0.9265], ["O", 0.1646, 0.1067, 0.9084], ["O", 0.8844, 0.3231, 0.5018], ["O", 0.4904, 0.7692, 0.6306], ["O", 0.4304, 0.8786, 0.0433], ["O", 0.1591, 0.3423, 0.2486], ["Al", 0.4446, 0.108, 0.6827], ["Al", 0.359, 0.4668, 0.5744], ["Al", 0.1048, 0.2424, 0.896], ["Si", 0.3478, 0.613, 0.3573], ["O", 0.7761, 0.8251, 0.2958], ["O", 0.5658, 0.4497, 0.1186], ["O", 0.1214, 0.7895, 0.4724], ["O", 0.9607, 0.2183, 0.8828], ["O", 0.6614, 0.887, 0.0964], ["O", 0.9636, 0.6658, 0.3391], ["Al", 0.9136, 0.9024, 0.9142], ["Al", 0.3333, 0.1807, 0.2018], ["O", 0.5657, 0.2879, 0.9646], ["O", 0.4437, 0.9688, 0.726], ["Al", 0.6181, 0.2894, 0.8146], ["Si", 0.1928, 0.5875, 0.7362], ["Si", 0.6161, 0.4414, 0.6115], ["Si", 0.9122, 0.5669, 0.2635], ["O", 0.7445, 0.0457, 0.3308], ["O", 0.4858, 0.408, 0.6194], ["O", 0.9246, 0.9097, 0.4312], ["O", 0.4103, 0.6084, 0.2322]]}, "structure_after_r2scan": {"lattice_angstrom": [[11.891, -0.114, -0.027], [-0.114, 11.715, 0.307], [-0.027, 0.307, 11.684]], "sites_fractional": [["O", 0.7466, 0.291, 0.3168], ["Al", 0.2935, 0.5702, 0.9997], ["Al", 0.6962, 0.7444, 0.027], ["Al", 0.0605, 0.4876, 0.0541], ["Si", 0.5561, 0.916, 0.013], ["O", 0.196, 0.1689, 0.1277], ["O", 0.3302, 0.1564, 0.3308], ["O", 0.5857, 0.04, 0.9662], ["Si", 0.8318, 0.8044, 0.6645], ["O", 0.2158, 0.5705, 0.3442], ["O", 0.2796, 0.8642, 0.6308], ["Si", 0.1482, 0.3698, 0.6811], ["Al", 0.5182, 0.5751, 0.1448], ["O", 0.201, 0.522, 0.1037], ["O", 0.3909, 0.0621, 0.1234], ["O", 0.3085, 0.8741, 0.2341], ["O", 0.5223, 0.8483, 0.2918], ["O", 0.4341, 0.6238, 0.9969], ["O", 0.8343, 0.4907, 0.3462], ["Al", 0.6636, 0.1592, 0.0059], ["Si", 0.3978, 0.8509, 0.3396], ["Si", 0.5932, 0.6888, 0.6733], ["Al", 0.9874, 0.7579, 0.4542], ["Al", 0.6412, 0.8018, 0.2386], ["O", 0.8357, 0.941, 0.6214], ["O", 0.2034, 0.0228, 0.4779], ["Si", 0.9328, 0.2355, 0.5879], ["O", 0.2142, 0.9307, 0.0419], ["O", 0.4045, 0.2982, 0.1234], ["Al", 0.726, 0.1725, 0.2429], ["O", 0.0598, 0.9291, 0.6244], ["Si", 0.401, 0.8472, 0.6938], ["O", 0.7372, 0.2093, 0.8795], ["O", 0.706, 0.7666, 0.6941], ["O", 0.7935, 0.122, 0.1041], ["O", 0.7477, 0.6222, 0.9651], ["Si", 0.8696, 0.6458, 0.0187], ["O", 0.9618, 0.1171, 0.5236], ["Si", 0.9217, 0.072, 0.1284], ["O", 0.2216, 0.5679, 0.8781], ["Si", 0.3326, 0.9411, 0.1128], ["O", 0.0661, 0.9027, 0.8788], ["Si", 0.8293, 0.9409, 0.325], ["Si", 0.5326, 0.3185, 0.0876], ["O", 0.856, 0.7924, 0.005], ["O", 0.3884, 0.1328, 0.5495], ["O", 0.85, 0.1897, 0.6908], ["O", 0.5471, 0.193, 0.7393], ["Si", 0.7791, 0.3772, 0.4136], ["Si", 0.1019, 0.2542, 0.1606], ["O", 0.91, 0.8077, 0.7825], ["O", 0.1373, 0.7149, 0.7323], ["O", 0.3954, 0.9535, 0.4261], ["O", 0.1744, 0.3285, 0.812], ["O", 0.6142, 0.2119, 0.145], ["Si", 0.8518, 0.1567, 0.8271], ["O", 0.2537, 0.3672, 0.5986], ["O", 0.4024, 0.5153, 0.4507], ["O", 0.6848, 0.4009, 0.7247], ["O", 0.3828, 0.777, 0.8211], ["O", 0.0461, 0.2895, 0.6347], ["O", 0.6741, 0.4075, 0.4924], ["O", 0.843, 0.0203, 0.8569], ["O", 0.9858, 0.1795, 0.182], ["O", 0.6237, 0.6796, 0.1536], ["O", 0.8535, 0.6298, 0.1571], ["O", 0.3613, 0.731, 0.4014], ["Al", 0.1602, 0.4799, 0.2536], ["Si", 0.1811, 0.8999, 0.5416], ["Si", 0.3313, 0.0745, 0.4426], ["O", 0.3131, 0.5822, 0.671], ["O", 0.1051, 0.5013, 0.6923], ["O", 0.9792, 0.584, 0.9765], ["O", 0.9044, 0.7357, 0.5768], ["O", 0.9116, 0.9626, 0.2163], ["O", 0.551, 0.6343, 0.7989], ["Al", 0.0567, 0.8252, 0.7522], ["Si", 0.4816, 0.707, 0.885], ["Si", 0.945, 0.9849, 0.5509], ["Si", 0.1204, 0.9971, 0.9676], ["O", 0.0169, 0.5054, 0.205], ["O", 0.0761, 0.3366, 0.0381], ["O", 0.6266, 0.5895, 0.5936], ["O", 0.9926, 0.0097, 0.0282], ["O", 0.5815, 0.7987, 0.9319], ["O", 0.1584, 0.113, 0.906], ["O", 0.8757, 0.322, 0.4967], ["O", 0.4941, 0.7743, 0.6278], ["O", 0.4297, 0.8733, 0.0441], ["O", 0.1433, 0.3335, 0.2593], ["Al", 0.4623, 0.1076, 0.6711], ["Al", 0.3628, 0.4687, 0.5882], ["Al", 0.0959, 0.247, 0.9055], ["Si", 0.3483, 0.601, 0.3589], ["O", 0.7601, 0.8234, 0.3202], ["O", 0.5705, 0.4455, 0.1157], ["O", 0.1263, 0.8012, 0.4712], ["O", 0.9551, 0.217, 0.888], ["O", 0.6615, 0.8795, 0.1002], ["O", 0.9688, 0.6706, 0.345], ["Al", 0.912, 0.902, 0.9094], ["Al", 0.3329, 0.1784, 0.184], ["O", 0.5694, 0.2892, 0.9563], ["O", 0.4513, 0.969, 0.7231], ["Al", 0.6232, 0.2912, 0.8084], ["Si", 0.1975, 0.5926, 0.7391], ["Si", 0.6175, 0.4482, 0.6114], ["Si", 0.9152, 0.5746, 0.2699], ["O", 0.754, 0.0521, 0.3332], ["O", 0.4895, 0.4129, 0.6362], ["O", 0.93, 0.9169, 0.429], ["O", 0.4067, 0.5927, 0.2318]]}, "run_times": ["r²SCAN and HSE06 on the channel's crystal in our DFT code (8 atoms): 52 s on 16 vCPUs (AMD EPYC).", "melt, quench and vibrations of the glass with PET-MAD, 6 runs (112 atoms): 2,626 to 3,510 s each on 4 vCPUs (AMD EPYC).", "r²SCAN relaxation of the glass in our DFT code, 6 runs (112 atoms): 91 to 248 s each on 16 vCPUs (AMD EPYC, Intel Xeon).", "levels of the glass in our DFT code, once with HSE06 and twice with dielectric-dependent PBE0, 6 runs (112 atoms): 170 to 353 s each on 16 vCPUs (AMD EPYC, Intel Xeon).", "melt and quench of the insulator on the channel with PET-MAD, 10 runs (282 atoms): 1,444 to 2,206 s each on 16 vCPUs (AMD EPYC).", "r²SCAN relaxation of the stack in our DFT code, 10 runs (282 atoms): 277 to 1,041 s each on 16 vCPUs (AMD EPYC, Intel Xeon)."]}